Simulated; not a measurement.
{"formula": "LiCoF4", "space_group": "P2_1/c", "property": "magnetic ordering temperature, exchange couplings and magnons", "method": {"name": "r²SCAN+U (U = 2.3 eV on Co) fit to collinear orders' energies, with a classical Monte Carlo", "program": "The DFT code and UppASD 6.0.2", "known_error": "On oxides and fluorides with a U it was mostly too low, and came within a quarter of the measured ordering temperature for 7 of 9 in our first test but only 1 of 11 in a second, where it gave 0.1 to 2 times the measured one, and it was far too high for a ferromagnetic iodide."}, "notes": ["The couplings are from the energies of collinear orders, with the relaxed crystal held. 18 runs were made, in cells of up to 24 atoms. The k-meshes have 36 to 72 points.", "The magnons are from linear spin-wave theory without anisotropy.", "The Curie–Weiss temperature is much rougher than an ordering temperature, and can have the wrong sign where couplings compete.", "A coupling's neighbours are the number of such pairs that an atom of its first site has, on average.", "With the same couplings, quantum spins S would have mean-field and Curie–Weiss temperatures (S + 1)/S times as large as these classical ones.", "With a U the couplings and magnons may still be too strong. Classical spins order too low, which can hide that in the temperature.", "The remaining notes are on the crystal's structure and ground state.", "In our tests on five chlorides and bromides, the gap in r²SCAN with a U was up to 1.5 eV too narrow. We have tested no fluoride, whose gap may be several eV too narrow.", "r²SCAN+U can choose the wrong magnetic order, or give one to a crystal that really has none."], "caution": "Some of these results are doubtful; see the notes after them.", "values": {"neel_temperature_K": 119, "mean_field_temperature_K": 221, "curie_weiss_temperature_K": -222, "model_keeps_the_order": true, "magnon_bandwidth_meV": 29, "fastest_magnon_speed_km_per_s": 12, "slowest_magnon_speed_km_per_s": 2.5, "mean_spins_with_what_they_induce_μB": {"Co": 4.0}, "chief_couplings": [{"pair": "Co–Co", "distance_Å": 3.63, "neighbours": 4, "spins": "opposed", "J_meV": -14.1}, {"pair": "Co–Co", "distance_Å": 5.43, "neighbours": 2, "spins": "opposed", "J_meV": -0.24}, {"pair": "Co–Co", "distance_Å": 5.57, "neighbours": 2, "spins": "parallel", "J_meV": -0.12}, {"pair": "Co–Co", "distance_Å": 5.94, "neighbours": 2, "spins": "opposed", "J_meV": -0.16}]}, "structure": {"cell": {"a": 5.431, "b": 4.653, "c": 5.567, "beta": 114.67}, "sites": [["Li", "2a", 0, 0, 0], ["Co", "2d", 0.5, 0, 0.5], ["F", "4e", 0.1739, 0.1853, 0.3678], ["F", "4e", 0.3541, 0.7078, 0.6607]], "relaxed_in": "r²SCAN+U (U = 2.3 eV on Co)", "starting_structure": "a measured one from the Crystallography Open Database"}, "measured": ["The measured magnetic order is antiferromagnetic, at 2 K, by neutron diffraction, on a powder (Lacorre et al., Journal of Solid State Chemistry, 1989).", "The measured Néel temperature is 150 K, by neutron diffraction, on a powder (Lacorre et al., Journal of Solid State Chemistry, 1989).", "A real order can be non-collinear, or repeat over a longer distance than any of the few arrangements that are calculated."], "ground_state": {"method": "r²SCAN+U", "program": "dft", "energy_above_hull_meV_per_atom": 0, "magnetic_order": "antiferromagnetic"}, "notes_on_the_results": {"notes": ["They are fitted to E = −Σ J e·e over pairs of unit vectors, so a positive J favours parallel spins. There are 7 couplings, out to 7.2 Å, which take in those of longer bonds. Of the couplings, 3 are too small to tell from none, and taken as none. The fit misses the energies by 0.13 meV per spin, where those energies span 57 meV per spin.", "All of one atom's couplings add up to: Co +57.0 meV. In such a sum each counts as positive where it favours this order. In the model, parallel spins lie 57 meV per spin above this order, with the structure held.", "In the model this order is stable against every small turn, so no spiral, canting or other order lies lower.", "In one direction its order has next to no stiffness, since its layers or chains are hardly coupled or since couplings cancel, and a lone layer or chain of such spins never quite orders. So the Monte Carlo's figure is only an estimate: the temperature at which the order spreads across the finite sample that was simulated, or across one of its layers. Whether and where the real crystal orders would depend on its anisotropy and on quantum fluctuations, which are left out."]}, "run_times": {"this_property": ["r²SCAN+U single point, 14 runs (spin-polarised): from 13 s (12 atoms, 72 k-points) to 45 s (24 atoms, 40 k-points) on 4 vCPUs (AMD EPYC), summing to 6.3 min.", "r²SCAN+U single point, 4 runs (24 atoms, spin-polarised): from 11 s (45 k-points) to 15 s (40 k-points) on 16 vCPUs (AMD EPYC), summing to 52 s.", "UppASD, classical Heisenberg Monte Carlo temperature scan with the model's ground state and spin waves (4 spins and 20 couplings per cell, supercells of some thousands of spins): 35 s on 16 vCPUs (AMD EPYC).", "Together these used 48 vCPU-minutes."]}}